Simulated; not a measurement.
{"formula": "BaMg2RhGa", "space_group": "P4/mmm", "property": "optical response and colour of a metal", "method": {"name": "r²SCAN", "program": "dft", "known_error": "In our tests on 21 metals, its reflectance near 633 nm missed the measured one by 4 percentage points in the median, but by 19 to 28 in copper, TiN and AuAl₂, and in an earlier test by 38 in VN."}, "notes": ["The spectrum is that of independent particles, without local fields or spin–orbit coupling. The free electrons' damping isn't calculated, but taken as 0.1 eV. The transitions between bands are smeared by 0.1 eV, and their lifetimes, which would smooth peaks and dips, are left out.", "A reflectance is a flat surface's at normal incidence, and the colour is that of its mirror reflection in daylight. They and ε are means over polarisations. The film is free-standing and has that mean ε, and the sunlight is AM1.5G. The sphere is far smaller than the wavelength, and a value for a range is a mean over photon energy.", "These are the figures of the magnetic order that is given, and can change much with that order. The plasma energy and colour can be far off if the moments are false.", "The lowest plasmon is taken as the first energy at which ε₁ rises through zero with an ε₂ under 2, or under 5 if that zero is sharp. The strongest peak of energy loss can lie far higher. Over 8 eV ε₁ often grazes zero, so the plasmon can be many eV wide, and another zero could have counted. Its energy hasn't been tested against measurement."], "caution": "The crystal's structure or ground state is in some doubt; see the notes after the results.", "structure": {"cell": {"a": 5.066, "c": 4.868}, "sites": [["Ba", "1a", 0, 0, 0], ["Mg", "2e", 0, 0.5, 0.5], ["Rh", "1d", 0.5, 0.5, 0.5], ["Ga", "1c", 0.5, 0.5, 0]], "relaxed_in": "r²SCAN", "starting_structure": "a calculated one from the Alexandria database"}, "values": {"unscreened_plasma_energy_of_free_electrons_eV": 3.24, "least_unscreened_plasma_energy_over_polarisations_eV": 2.85, "polarisation_of_plasmon_and_onset": "along c", "lowest_plasmon_eV": 11.35, "interband_onset_eV": null, "reflectance_percent": {"450 nm": 48, "550 nm": 42, "633 nm": 39, "650 nm": 39}, "permittivity_at_633_nm": {"ε1": 10, "ε2": 11}, "interband_ε2": {"0.5 eV": 11, "0.75 eV": 13, "1 eV": 8.4, "1.25 eV": 6.5, "1.5 eV": 7.8, "2 eV": 12, "3 eV": 14, "5 eV": 4.9}, "colour_CIELAB": {"L*": 71, "a*": 0, "b*": -6, "C*": 6}, "sunlight_absorbed_by_an_opaque_piece_percent": 59, "daylight_through_a_10_nm_film_percent": 31, "width_of_hyperbolic_range_eV": 0.0, "absorption_of_a_small_sphere_in_water_um2_per_um3": {"400 to 700 nm": 13, "700 to 1350 nm": 7.3}, "mean_interband_ε2_from_800_to_2500_nm": 9.5}, "ground_state": {"method": "r²SCAN", "program": "dft", "energy_above_hull_meV_per_atom": 12, "magnetic_order": "ferromagnetic", "kind_of_order_is_decided_in_this_method": false}, "notes_on_the_results": {"notes": ["The free electrons' plasma energy is 3.24 eV (2.8 across c and 3.9 along c). The plasmon is given for light polarised along c, where the crystal conducts best. That polarisation's ε₁ first rises through zero at 1.03 eV, but with an ε₂ of 11 that is too damped to count as a plasmon. The lowest zero that is sharp, or has little loss, is the plasmon at 11.35 eV.", "Up to 8 eV, the mean ε₂ of the transitions between bands has local peaks of 15 at 0.7 eV and 17 at 2.7 eV. For light polarised along c, the ε₂ of the transitions between bands is already over 1 at 0.3 eV, the lowest energy that is looked at, so no onset is given. A clear window, in which it stays under 1 just above the plasmon, is looked for only where the plasmon lies under 5 eV.", "Between 0.5 and 5 eV, a small sphere of it in water absorbs with its most prominent peak at 1.04 eV, where its cross-section for each volume is 11 μm² per μm³ and ε is 0.71 + 7.4i for the polarisation that absorbs most. By 5 eV that cross-section has risen further, to 94. The sphere's plasmon needs ε₁ near −3.5 and a small ε₂.", "From 2.85 eV to 3.15 eV, ε₁ is negative for one polarisation and positive for another, and that is the widest of several such stretches. But to count as hyperbolic it has to be larger in size than ε₂ in both, and no such range is 0.05 eV wide. Within that stretch it comes nearest at 2.89 eV, where ε is 0.91 + 13i across c and −1.7 + 22i along c.", "The remaining notes are on the crystal's structure and ground state.", "The magnetic order is undecided, since a rougher run with opposed spins, which are slight within the atomic spheres, ended near or below parallel spins and wasn't followed up. DFT often gives a metal weak moments that the real one lacks, so this one's may not be real."]}, "run_times": {"this_property": ["r²SCAN single point with independent-particle optics (5 atoms, 686 k-points, 77 bands, k·p interpolation between the k-points, spin-polarised): 1.7 min on 4 vCPUs (AMD EPYC)."]}}